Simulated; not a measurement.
{"formula": "Ti6VBi2", "space_group": "P-62m", "property": "plasma frequency and Fermi velocity", "method": {"name": "r²SCAN", "program": "The DFT code and BoltzTraP2 26.3.1", "known_error": "In our tests on 28 metals, its plasma frequencies missed the measured ones by 13% in the median and were mostly too high, most of all in the magnets Fe and FeSn, at 1.7 and 2.6 times the measured."}, "notes": ["BoltzTraP2 interpolated the bands from 72 irreducible k-points. The sums over the Fermi surface are at 300 K, without spin–orbit coupling. The plasma frequency is Drude's, unscreened. All electrons are taken to have one mean free path λ, which isn't calculated. Correlations that make electrons heavier are left out.", "These are the figures of the magnetic order that is given, and can change much with that order."], "caution": "The crystal's structure or ground state is in some doubt; see the notes after the results.", "structure": {"cell": {"a": 7.461, "c": 3.526}, "sites": [["Ti", "3f", 0.3721, 0, 0], ["Ti", "3g", 0.7611, 0, 0.5], ["V", "1a", 0, 0, 0], ["Bi", "2d", "1/3", "2/3", 0.5]], "relaxed_in": "r²SCAN", "starting_structure": "a calculated one from the Open Quantum Materials Database"}, "values": {"plasma_frequency_eV": 1.39, "rms_fermi_velocity_1e5_m_per_s": 1.27, "resistivity_times_mean_free_path_1e-16_ohm_m2": 34.6, "lowest_plasma_frequency_eV": 1.33, "highest_plasma_frequency_eV": 1.5, "resistivity_times_mean_free_path_along_best_axis_1e-16_ohm_m2": 28.6, "resistivity_times_mean_free_path_along_worst_axis_1e-16_ohm_m2": 38.6}, "ground_state": {"method": "r²SCAN", "program": "dft", "energy_above_hull_meV_per_atom": 54, "magnetic_order": "antiferromagnetic"}, "notes_on_the_results": {"notes": ["The plasma frequency is 1.33 eV in the ab plane and 1.50 along c, with a root mean square of 1.39. On their own k-mesh, these sums have 0.87 states per eV and atom at the Fermi level.", "The resistivity times λ is 38.6 × 10⁻¹⁶ Ω m² in the ab plane and 28.6 along c, with a harmonic mean of 34.6.", "The remaining notes are on the crystal's structure and ground state.", "DFT often gives a metal weak moments that the real one lacks, so this one's may not be real."]}, "run_times": {"this_property": ["r²SCAN single point with band energies, 3 runs (18 atoms, 7×7×7 k-mesh, spin-polarised): from 41 s (bands at 32 k-points) to 2.4 min (bands at 320 k-points) on 16 vCPUs (AMD EPYC), summing to 4.1 min.", "BoltzTraP2, band interpolation and Boltzmann transport, 2 runs (18 atoms, 22 bands): 6 s (32 irreducible k-points) and 6 s (72 irreducible k-points) on 4 vCPUs (AMD EPYC).", "Together these used 67 vCPU-minutes."]}}